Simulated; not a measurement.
{"formula": "La2RhPdAu", "space_group": "P2_1/m", "property": "plasma frequency and Fermi velocity", "method": {"name": "r²SCAN", "program": "The DFT code and BoltzTraP2 26.3.1", "known_error": "In our tests on 28 metals, its plasma frequencies missed the measured ones by 13% in the median and were mostly too high, most of all in the magnets Fe and FeSn, at 1.7 and 2.6 times the measured."}, "notes": ["BoltzTraP2 interpolated the bands from 1696 irreducible k-points. The sums over the Fermi surface are at 300 K, without spin–orbit coupling. The plasma frequency is Drude's, unscreened. All electrons are taken to have one mean free path λ, which isn't calculated. Correlations that make electrons heavier are left out."], "caution": "The crystal's structure or ground state is in some doubt; see the notes after the results.", "values": {"plasma_frequency_eV": 2.95, "rms_fermi_velocity_1e5_m_per_s": 3.35, "resistivity_times_mean_free_path_1e-16_ohm_m2": 20.9, "lowest_plasma_frequency_eV": 2.64, "highest_plasma_frequency_eV": 3.16, "resistivity_times_mean_free_path_along_best_axis_1e-16_ohm_m2": 17.5, "resistivity_times_mean_free_path_along_worst_axis_1e-16_ohm_m2": 28.1}, "structure": {"cell": {"a": 7.502, "b": 4.363, "c": 8.113, "beta": 112.42}, "sites": [["La", "2e", 0.1791, 0.25, 0.3676], ["La", "2e", 0.2692, 0.25, 0.9536], ["Rh", "2e", 0.8814, 0.25, 0.8978], ["Pd", "2e", 0.5097, 0.25, 0.7238], ["Au", "2e", 0.7295, 0.25, 0.3275]], "relaxed_in": "r²SCAN", "starting_structure": "a calculated one from the Alexandria database"}, "ground_state": {"method": "r²SCAN", "program": "dft", "energy_above_hull_meV_per_atom": 103, "magnetic_order": "none"}, "notes_on_the_results": {"notes": ["The plasma frequency is 3.16 eV at 11° from [10−1], 3.01 along b and 2.64 at 7° from [101], with a root mean square of 2.95. On their own k-mesh, these sums have 0.73 states per eV and atom at the Fermi level.", "The resistivity times λ is 17.5 × 10⁻¹⁶ Ω m² at 15° from a, 19.6 along b and 28.1 at 15° from the normal to the ab plane, with a harmonic mean of 20.9.", "The remaining notes are on the crystal's structure and ground state.", "Started from a learned potential's guess instead, DFT relaxes the crystal into another form, with space group P2_1/m and 23.64 Å³ per atom, which is 9 meV per atom lower, and which the energy above the hull doesn't count."]}, "run_times": {"this_property": ["r²SCAN single point with band energies, 8 runs (10 atoms, 180 k-points): from 10 s (bands at 98 k-points) to 68 s (bands at 234 k-points) on 16 vCPUs, summing to 5.6 min.", "BoltzTraP2, band interpolation and Boltzmann transport, 4 runs (10 atoms): from 3 s (5 bands, 98 irreducible k-points) to 17 s (6 bands, 1,696 irreducible k-points) on 4 vCPUs (AMD EPYC), summing to 29 s.", "Together these used 92 vCPU-minutes."]}}